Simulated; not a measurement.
{"property": "adsorption energy", "adsorbate": "benzotriazole", "adsorbate_name": "benzotriazole", "adsorbate_formula": "C6H5N3", "surface": "α-quartz SiO₂(0001) with 9.7 geminal silanols per nm²", "series": ["Adsorption of aromatic rings on α-quartz SiO₂(0001) with 9.7 geminal silanols per nm², changing the ring", "Adsorption of benzotriazole on hydroxylated SiO₂, changing its form and face"], "definition": "The energy of the slab with one adsorbate, less those of the relaxed clean slab and the free adsorbate, so that a negative one means binding. It has no zero-point, thermal or spin–orbit term.", "method": "Plane-wave PAW DFT, with a dipole correction and Gaussian smearing of 0.01 eV, extrapolated to none. r²SCAN+rVV10 relaxed the slabs at a cutoff of 570 eV with the Γ point. rev-vdW-DF2, RPBE-D3, HSE06-D3 and ωB97M-V are self-consistent single points on those structures, at 510 eV (570 for ωB97M-V). D3 is the dftd3 library's, with zero damping for RPBE and Becke–Johnson damping for HSE06. The free adsorbate is in a box, at Γ, relaxed from a conformer that the learned potential OrbMol chose. The DFT code's cutoffs are the middle of a smooth edge, and its single points have its search for lower electronic states. The slab's runs have no spin, and that with the adsorbate was tested for a magnetic state.", "slab": "The slab was cut from the bulk crystal, with five planes of Si. Its lowest layers are held at the bulk's places, and their cut bonds are capped with OH. Its top was annealed with the learned potential PET-MAD-S 1.6, and r²SCAN+rVV10 then chose among several forms. Its cell has 35 Si, 84 O and 28 H, and one adsorbate on one side, which is 0.70 per nm².", "search": "The learned potential PET-MAD with D3 and another learned potential proposed poses from 240 starts and 54 further moves. DFT took a few steps in 10 trials, and went on to relax 4. The search was for the whole molecule, and didn't look for its reactions, whose products may lie much lower. Starts were put in contact, so a barrier may lie between the gas and a structure here.", "known_errors": "Against 14 measured energies of small molecules on hydroxylated silica, r²SCAN+rVV10 failed our check. It missed them by 0.51 eV on average (95% of their mean), mostly binding too strongly, and changes between like cases by 0.30 eV (326%). The other methods' errors in the energies were 83% in rev-vdW-DF2, 78% in RPBE-D3, 101% in HSE06-D3 and 93% in ωB97M-V. All but one of those cases set a powder against the best site of a small patch of glass, which has deep hollows and strained Si. They leave out additions across a Si–O bond, by a rule made after the first results. On quartz, the one crystal, r²SCAN+rVV10's error was 5%. In 76 adsorptions of molecules on silicon and, less often, its oxide and nitride, mostly weak ones, the mean differences from our values corrected to CCSD(T) were 8% (0.05 eV) for r²SCAN+rVV10, 10% for rev-vdW-DF2, 12% for ωB97M-V, 15% for RPBE-D3 and 17% for HSE06-D3. In 70 random cases, two searches that were at least as thorough as this one differed by over 0.05 eV in five (by up to 1.2 eV, or about 50%), and in a sixth only one of them found a minimum with the molecule whole. So a lower structure is missed in a few per cent or more. In 25 cases, 1.3 to 2 times the area moved the energy by 0.02 eV on average (1%), and 0.19 at most. In 27 cases on nine crystalline faces, a slab half as thick again moved it by 0.01 eV on average (1%) and 0.08 at most, but on rutile TiO₂(110) the thickness moved it by up to 0.3 eV (12%).", "adsorption_energy_eV": {"r²SCAN+rVV10": -0.83, "rev-vdW-DF2": -0.74, "RPBE-D3": -0.65, "HSE06-D3": -0.8, "ωB97M-V": -0.81}, "agreement": "The 5 functionals agree on the sign. They span 0.18 eV, or 22% of r²SCAN+rVV10's value.", "log10_of_the_desorption_rate_per_s": {"about": "Only an estimate, which takes the binding energy for the barrier. Its prefactor of 1e16 per second is assumed, and could be off by two or three powers of ten. Each 0.1 eV of error in the energy is about another, and r²SCAN+rVV10 mostly binds too strongly, so the true rate is probably higher, and may lie outside the range. A reaction may come first.", "150 °C": {"r²SCAN+rVV10": 6, "range_over_the_functionals": [6, 8]}, "300 °C": {"r²SCAN+rVV10": 9, "range_over_the_functionals": [9, 10]}}, "in_r²SCAN+rVV10": {"geometry": {"about": "A bond here is a distance within 0.4 Å of the sum of two covalent radii, or 0.3 Å with H.", "binding": "No atom of it is within bonding distance of the surface. It donates 1 hydrogen bond and accepts 2 hydrogen bonds.", "hydrogen_bonds_ang": [{"surface O–H···N": 1.79}, {"surface O–H···N": 1.9}, {"adsorbate N–H···O": 2.25}], "height_of_its_lowest_N_over_the_outermost_O_ang": 1.81, "its_most_changed_bonds_free_and_adsorbed_ang": {"N–N": [[1.359, 1.338], [1.288, 1.296]]}, "largest_move_in_the_slab_but_for_H_ang": {"O": 0.4}, "shortest_distance_to_its_periodic_images_ang": 7.64}, "parts_of_the_energy_eV": {"straining_the_slab": 0.53, "straining_the_adsorbate": 0.03, "joining_the_two_in_those_shapes": -1.39}, "rVV10's_term_within_the_whole_eV": -0.34, "bader_charges_e": {"net_on_the_adsorbate's_atoms": 0.08, "at_its_closest_bonds_before_and_after": {"adsorbate N (which had bonds to 1 C and 1 N)": [-0.53, -0.61], "surface H (which had bonds to 1 O)": [0.64, 0.65], "adsorbate N (which had bonds to 2 N)": [-0.05, -0.1], "adsorbate H (which had bonds to 1 N)": [0.45, 0.49]}}, "dipole_of_the_free_adsorbate_debye": 4.06, "shift_of_the_vacuum_level_on_adsorption_eV": -0.77, "other_relaxed_structures": [{"binding": "No atom of it is within bonding distance of the surface. It accepts 1 hydrogen bond.", "energy_from_the_same_zero_eV": -0.78}], "structure": {"about": "In Å, from the slab's nearest atom, with z along the outward normal.", "cell_ang": [[12.878, 0.0, 0.0], [-6.439, 11.153, 0.0], [0.0, 0.0, 30.0]], "adsorbate": ["C -4.01 -1.78 2.48", "C -3.90 -3.17 2.66", "C -2.76 -3.87 2.34", "C -1.70 -3.11 1.83", "N -0.47 -3.41 1.36", "N 0.15 -2.31 0.90", "N -0.63 -1.29 1.07", "C -1.80 -1.72 1.65", "C -2.96 -1.03 1.98", "H -4.94 -1.29 2.74", "H -4.76 -3.71 3.04", "H -2.69 -4.95 2.46", "H -0.01 -4.30 1.19", "H -3.04 0.04 1.82"], "nearest_atoms_of_the_slab": ["H 0.00 0.00 0.00", "H 1.54 -2.23 -0.39", "H 0.25 -4.74 -0.96", "O 1.17 -4.77 -0.67", "O 0.57 0.46 -0.67", "O 2.04 -1.78 -1.10", "O -1.73 -4.98 -1.10", "O -2.77 -0.25 -1.12", "H -3.20 -1.11 -0.97", "O -3.43 -2.87 -0.83", "H -2.14 -5.86 -0.97", "Si 1.32 -0.48 -1.76", "O -4.26 1.98 -0.78", "O -1.20 -2.81 -2.26", "H -4.38 -3.09 -0.85", "Si -2.46 -3.72 -1.83", "Si -3.39 1.05 -1.81", "H -5.22 1.82 -0.80", "Si 2.18 -5.38 -1.79"]}}, "orbital_levels_from_the_vacuum_eV": {"about": "A thin slab's edges differ from a thick crystal's, and may be those of either face. An empty level within 1.2 eV of the vacuum is left out.", "r²SCAN+rVV10": {"clean_slab_over_the_whole_zone": {"highest_filled": -8.37, "lowest_empty": -1.91}, "free_adsorbate": {"highest_filled": -6.32, "lowest_empty": -2.14}, "with_the_adsorbate_on_the_mesh": {"highest_filled": -6.45, "lowest_empty": -2.46, "shares_of_those_on_the_adsorbate": [0.97, 0.97]}}, "HSE06": {"clean_slab_over_the_whole_zone": {"highest_filled": -9.29, "lowest_empty": -1.64}, "free_adsorbate": {"highest_filled": -6.76, "lowest_empty": -1.8}, "with_the_adsorbate_on_the_mesh": {"highest_filled": -6.87, "lowest_empty": -2.08, "shares_of_those_on_the_adsorbate": [0.98, 0.97]}}}, "runs_below": "They are those on the slab with its adsorbate, and any that ran out of memory. The references' had like inputs, and are left out with their warnings. The first steps were stopped after six on purpose, which the DFT code can call a failure.", "run_times": ["relaxations with a learned potential, and not DFT (161 atoms): 54 s on one shared H100.", "search for poses with the learned potential PET-MAD-S 1.6.0 and D3 (161 atoms): 2,217 s on 16 vCPUs (AMD EPYC).", "r²SCAN+rVV10 first steps from several poses in the DFT code, 3 runs (161 atoms): 246 to 482 s each on 8 vCPUs (AMD EPYC, Intel Xeon).", "r²SCAN+rVV10 relaxation, 4 runs (161 atoms): 39 to 779 s each on 8 vCPUs (AMD EPYC, Intel Xeon).", "r²SCAN+rVV10 single point, 2 runs (161 atoms): 188 to 244 s each on 8 vCPUs (AMD EPYC).", "rev-vdW-DF2 and RPBE single points (161 atoms): 42 s on 8 vCPUs (AMD EPYC).", "HSE06 single point (161 atoms): 298 s on 8 vCPUs (AMD EPYC).", "run in the DFT code that needed more memory: 413 s on 8 vCPUs (AMD EPYC).", "ωB97M-V single point (161 atoms): 1,424 s on 16 vCPUs (Intel Xeon)."]}